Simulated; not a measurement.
{"material": "amorphous SiO₂/largely crystalline HfO₂ with an oxide layer of 75% Sc and 25% Mo", "family": "dipole layers between amorphous silica and largely crystalline hafnia", "design": {"dopant": "Sc", "codopant": "Mo", "share": 25}, "added_cations_1e14_per_cm2": {"Mo": 1.81, "Sc": 5.44}, "method": "Learned potentials made this structure. NEP89 quenched the two films, and PET-MAD relaxed them, and then, with every mass set to 25 u, melted the middle of the stack at 5000 K, held it at 3200 K for 4.5 ps, cooled it to 1400 K in 9 ps and then to 100 K, and relaxed it. r²SCAN at 500 eV (PAW, Γ point, dipole correction) then relaxed it for up to 12 steps, towards 0.12 eV/Å. Atoms tagged 0 stayed where the potentials put them, and those tagged 2 moved as one body. The undoped stacks' and crystalline oxides' values were calculated beforehand in the DFT code, with the same PAW files. A threshold shift is the vacuum step of a blank, which is the same stack with a layer of HfO₂, less this stack's.", "check_against_measurements": "This method missed its check: for six elements, differences between mean shifts were 0.32 V off, where 0.25 was allowed and predicting no change gives 0.44. That supports a large change's direction, and not its size. The other quantities are unchecked. No measured shift was compared for Mo. Measured with Sc alone, in other stacks: −0.05 V for a whole film of its oxide, with fixed charge taken out (Adachi et al., ECS Transactions 11(4), 157, 2007).", "limits": "There is no silicon channel, gate metal or fixed charge, and the layer was put at the interface by hand. The potentials have no explicit long-range electrostatics. PET-MAD's energies favour large dipoles more than r²SCAN's do, so it probably exaggerates differences between layers. The slab's free faces can set its gap. The melt's height is fixed by an assumed volume for each oxide, which the added thickness mostly repeats.", "note": "This is one small glass. Its step scatters from glass to glass by 0.6 to 1.2 V, depending on the layer, so only the mean of many is a prediction. A state's shares are as the DFT code divides it among the atoms, and another division would give other shares.", "zero_of_the_shifts": "The blank only adds HfO₂ to HfO₂, which should shift nothing, yet its vacuum step lies 0.26 ± 0.05 V from that of the stack with no layer, for an unknown cause. So the zero of these shifts is unsure by about that much, and those from the blank were mostly more negative than the measured ones. This layer's mean shift is negative from the blank and positive from the stack with no layer, so the calculation doesn't show which way it moves a threshold.", "threshold_shift_of_all_cells_V": {"mean": -0.052, "standard_error": 0.078, "cells": 125, "mean_from_the_stack_with_no_layer": 0.204}, "r2SCAN": {"vacuum_step_hafnia_less_silica_eV": -1.124, "slab_gap_eV": 2.646, "highest_filled_state_shares": {"Si": 0.0, "O": 0.95, "Hf": 0.04, "Sc": 0.0, "Mo": 0.0}, "lowest_empty_state_shares": {"Si": 0.02, "O": 0.39, "Hf": 0.01, "Sc": 0.01, "Mo": 0.58}, "threshold_shift_V": -0.124, "largest_force_left_eV_per_angstrom": 0.118, "dopants": {"Mo": {"effective_coordination_number": 3.58, "oxygen_bond_angstrom": 1.794, "share_of_its_oxygens_on_Si": 0.29, "share_of_its_oxygens_on_Hf": 0.0}, "Sc": {"effective_coordination_number": 5.31, "oxygen_bond_angstrom": 2.102, "share_of_its_oxygens_on_Si": 0.29, "share_of_its_oxygens_on_Hf": 0.5}}, "Si_O_Si_bridges": 42, "oxygens_on_one_Si": 12, "O_O_bonds": 0}, "structure_from_the_learned_potentials": {"cell_angstrom": [10.5, 10.5, 29.0], "elements": "Si O O O O O O Si O Si O O Si O Si Si O O O O O O O Si O Si Si Si O Si O O Si O Si O O O Si Si O O O O O O Si Si O O O O O O Si Si O O O O O Si Si O O O O Si O Si O Si Hf O O Hf O O Hf Hf Hf O O Hf O O Hf O O O O O O Hf Hf O O Hf O O O O O O O O Hf O O Hf O O Hf Hf O O Hf O O O O O O Hf O Hf O O O Hf O O O Hf Hf Hf Hf O O O O O Hf Hf Sc O Mo O Sc O Sc O O O Sc O Sc O O O O Sc O O Mo O O", "tags": "11101010101011101001100101010110001111101001011000011100110100110100000121111222111222112121221211121112111222122122121122212111121221212121222211111111111111111111111", "positions_angstrom": [[0.453, 4.256, 13.412], [2.33, 10.292, 11.11], [9.074, 9.502, 14.284], [4.388, 4.452, 6.035], [2.599, 7.551, 11.37], [7.135, 4.186, 5.968], [4.605, 0.717, 11.903], [8.097, 5.47, 6.343], [7.647, 3.468, 9.847], [2.338, 1.19, 5.779], [6.299, 1.322, 9.781], [5.652, 2.505, 7.412], [5.384, 7.882, 9.626], [7.608, 6.058, 10.066], [8.687, 6.194, 13.039], [0.326, 8.301, 8.404], [6.205, 9.11, 14.388], [5.387, 7.601, 8.012], [7.51, 8.94, 6.946], [5.848, 1.274, 14.642], [3.993, 6.108, 12.987], [2.685, 3.723, 7.747], [7.8, 0.941, 7.536], [1.834, 3.636, 10.973], [9.202, 10.196, 5.39], [6.751, 2.491, 10.806], [0.176, 9.542, 5.722], [3.586, 6.237, 11.434], [9.549, 5.746, 5.642], [3.276, 1.135, 11.089], [8.893, 7.228, 11.807], [5.148, 8.707, 5.751], [6.307, 1.23, 8.184], [0.181, 9.492, 7.336], [2.693, 8.87, 10.431], [4.874, 6.583, 10.477], [9.473, 8.094, 9.371], [4.236, 9.0, 9.902], [7.407, 4.862, 9.042], [5.132, 10.328, 6.007], [2.774, 2.131, 15.158], [1.743, 5.409, 5.807], [5.978, 4.854, 8.249], [2.854, 4.903, 10.83], [0.517, 6.892, 7.614], [3.393, 1.64, 9.499], [2.125, 3.545, 15.445], [0.481, 6.482, 6.04], [0.49, 7.967, 5.254], [2.345, 2.781, 5.322], [3.814, 0.568, 5.462], [6.877, 8.413, 10.184], [1.634, 8.625, 9.247], [2.536, 2.415, 11.793], [2.765, 4.144, 6.177], [6.256, 7.944, 6.682], [10.045, 5.603, 13.752], [7.888, 6.955, 14.164], [8.501, 5.274, 7.919], [8.916, 4.242, 16.408], [6.557, 0.323, 5.344], [7.849, 10.387, 6.275], [6.833, 7.737, 15.054], [7.931, 2.812, 14.503], [1.267, 0.123, 5.15], [1.229, 2.977, 9.594], [5.297, 0.058, 7.633], [2.272, 2.344, 8.492], [1.971, 1.234, 7.363], [5.749, 4.013, 6.858], [7.004, 6.656, 6.063], [8.271, 7.509, 10.309], [9.921, 2.326, 23.415], [7.758, 4.857, 12.728], [7.081, 0.654, 20.223], [0.36, 5.905, 19.742], [7.202, 2.388, 18.237], [3.523, 4.075, 23.842], [2.08, 7.573, 22.32], [4.671, 5.823, 23.408], [3.151, 4.153, 18.526], [4.67, 2.896, 17.901], [2.156, 2.229, 18.338], [9.919, 5.825, 23.424], [5.921, 5.824, 21.823], [5.963, 0.573, 23.789], [3.095, 0.366, 18.374], [9.831, 4.071, 19.789], [8.771, 7.576, 23.85], [1.557, 5.776, 18.038], [8.774, 0.582, 23.85], [1.789, 7.533, 20.062], [8.772, 4.074, 23.845], [4.669, 9.321, 23.414], [0.389, 9.299, 19.698], [0.67, 9.318, 21.838], [4.136, 6.07, 18.568], [0.567, 2.298, 19.66], [9.846, 0.588, 19.966], [0.714, 4.077, 23.788], [6.796, 9.768, 18.166], [6.727, 7.637, 20.047], [1.84, 0.464, 20.166], [3.198, 9.322, 22.026], [9.682, 7.621, 19.987], [9.42, 9.349, 18.106], [2.765, 7.521, 18.018], [8.45, 2.326, 22.026], [0.714, 0.575, 23.788], [7.336, 7.575, 22.317], [2.944, 7.196, 16.047], [3.522, 7.573, 23.841], [9.921, 9.325, 23.425], [5.774, 5.724, 19.718], [8.449, 9.327, 22.039], [3.195, 5.824, 22.025], [8.392, 0.667, 18.528], [0.677, 2.324, 21.833], [3.39, 4.354, 16.214], [4.538, 0.75, 19.75], [0.669, 5.828, 21.836], [3.201, 2.322, 22.032], [5.963, 4.08, 23.789], [3.965, 5.944, 14.953], [3.523, 0.571, 23.845], [5.702, 9.526, 19.769], [5.462, 3.982, 14.475], [1.709, 9.347, 18.079], [7.05, 5.739, 18.213], [7.337, 0.576, 22.322], [4.131, 8.866, 18.757], [8.448, 5.826, 22.035], [5.962, 7.57, 23.784], [8.38, 4.118, 18.348], [7.334, 4.077, 22.316], [5.735, 2.435, 19.656], [4.669, 2.324, 23.421], [7.629, 8.305, 16.358], [5.923, 2.33, 21.838], [4.492, 0.437, 16.837], [0.713, 7.576, 23.798], [5.924, 9.32, 21.831], [2.085, 4.073, 22.316], [2.086, 0.572, 22.318], [4.572, 2.288, 15.922], [1.823, 4.114, 20.141], [6.772, 3.442, 13.41], [10.387, 7.766, 16.048], [6.36, 10.276, 16.179], [0.57, 4.206, 11.814], [10.434, 5.647, 16.407], [8.257, 0.571, 16.384], [9.742, 2.22, 18.029], [9.518, 6.02, 18.118], [9.686, 2.367, 15.868], [7.37, 1.754, 12.164], [6.079, 0.239, 13.035], [7.067, 4.09, 20.179], [4.515, 4.063, 20.06], [0.273, 0.28, 15.961], [0.86, 3.733, 16.404], [8.203, 7.606, 18.428], [5.657, 6.733, 15.462], [5.743, 3.42, 11.695], [9.646, 9.436, 15.889], [10.491, 2.909, 14.092], [1.907, 4.62, 14.177]]}, "structure_after_r2SCAN": {"cell_angstrom": [10.5, 10.5, 29.0], "elements": "Si O O O O O O Si O Si O O Si O Si Si O O O O O O O Si O Si Si Si O Si O O Si O Si O O O Si Si O O O O O O Si Si O O O O O O Si Si O O O O O Si Si O O O O Si O Si O Si Hf O O Hf O O Hf Hf Hf O O Hf O O Hf O O O O O O Hf Hf O O Hf O O O O O O O O Hf O O Hf O O Hf Hf O O Hf O O O O O O Hf O Hf O O O Hf O O O Hf Hf Hf Hf O O O O O Hf Hf Sc O Mo O Sc O Sc O O O Sc O Sc O O O O Sc O O Mo O O", "tags": "11101010101011101001100101010110001111101001011000011100110100110100000121111222111222112121221211121112111222122122121122212111121221212121222211111111111111111111111", "positions_angstrom": [[0.281, 4.57, 13.24], [2.311, 10.382, 11.12], [8.584, 10.148, 14.182], [4.388, 4.452, 6.035], [2.545, 7.641, 11.336], [7.135, 4.186, 5.968], [4.602, 0.863, 11.849], [8.097, 5.47, 6.343], [7.67, 3.595, 9.901], [2.338, 1.19, 5.779], [6.339, 1.415, 9.774], [5.652, 2.505, 7.412], [5.331, 7.97, 9.594], [7.555, 6.2, 9.993], [8.415, 6.499, 13.001], [0.326, 8.301, 8.404], [5.926, 9.414, 14.323], [5.387, 7.601, 8.012], [7.51, 8.94, 6.946], [5.665, 1.68, 14.483], [3.983, 6.321, 12.937], [2.685, 3.723, 7.747], [7.8, 0.941, 7.536], [1.776, 3.734, 10.93], [9.202, 10.196, 5.39], [6.711, 2.626, 10.79], [0.176, 9.542, 5.722], [3.542, 6.341, 11.393], [9.549, 5.746, 5.642], [3.239, 1.238, 11.092], [8.68, 7.514, 11.771], [5.148, 8.707, 5.751], [6.307, 1.23, 8.184], [0.181, 9.492, 7.336], [2.658, 8.968, 10.421], [4.834, 6.676, 10.445], [9.448, 8.147, 9.325], [4.181, 9.084, 9.849], [7.397, 4.94, 9.044], [5.132, 10.328, 6.007], [2.513, 2.65, 15.226], [1.743, 5.409, 5.807], [5.978, 4.854, 8.249], [2.822, 4.99, 10.82], [0.517, 6.892, 7.614], [3.396, 1.683, 9.496], [1.871, 4.096, 15.352], [0.481, 6.482, 6.04], [0.49, 7.967, 5.254], [2.345, 2.781, 5.322], [3.814, 0.568, 5.462], [6.809, 8.562, 10.083], [1.604, 8.698, 9.243], [2.474, 2.519, 11.772], [2.765, 4.144, 6.177], [6.256, 7.944, 6.682], [9.821, 5.88, 13.557], [7.822, 7.37, 14.189], [8.501, 5.274, 7.919], [8.614, 4.882, 16.242], [6.557, 0.323, 5.344], [7.849, 10.387, 6.275], [6.662, 8.115, 15.007], [7.738, 3.273, 14.436], [1.267, 0.123, 5.15], [1.213, 3.004, 9.564], [5.297, 0.058, 7.633], [2.272, 2.344, 8.492], [1.971, 1.234, 7.363], [5.749, 4.013, 6.858], [7.004, 6.656, 6.063], [8.187, 7.662, 10.229], [9.553, 3.029, 23.24], [7.363, 5.269, 12.723], [6.728, 1.347, 20.04], [0.035, 6.596, 19.547], [6.873, 3.059, 18.057], [3.155, 4.777, 23.667], [1.713, 8.276, 22.145], [4.304, 6.526, 23.233], [2.818, 4.818, 18.366], [4.272, 3.424, 17.763], [1.782, 2.913, 18.191], [9.551, 6.528, 23.249], [5.553, 6.527, 21.648], [5.595, 1.276, 23.614], [2.79, 1.082, 18.207], [9.494, 4.751, 19.587], [8.404, 8.279, 23.676], [1.233, 6.477, 17.826], [8.407, 1.285, 23.675], [1.448, 8.228, 19.867], [8.404, 4.776, 23.67], [4.302, 10.023, 23.239], [0.097, 9.983, 19.508], [0.303, 10.021, 21.664], [3.796, 6.739, 18.398], [0.207, 2.977, 19.491], [9.504, 1.248, 19.814], [0.346, 4.779, 23.613], [6.56, 10.3, 18.067], [6.386, 8.304, 19.922], [1.508, 1.141, 19.982], [2.831, 10.025, 21.851], [9.353, 8.318, 19.829], [9.168, 10.016, 17.903], [2.462, 8.205, 17.796], [8.082, 3.029, 21.851], [0.347, 1.278, 23.614], [6.968, 8.278, 22.142], [2.806, 7.861, 15.846], [3.155, 8.276, 23.666], [9.554, 10.027, 23.251], [5.43, 6.408, 19.554], [8.081, 10.03, 21.864], [2.827, 6.526, 21.85], [8.064, 1.325, 18.376], [0.31, 3.027, 21.658], [3.086, 4.979, 16.111], [4.201, 1.409, 19.61], [0.301, 6.531, 21.662], [2.834, 3.025, 21.857], [5.596, 4.783, 23.614], [3.782, 6.47, 14.886], [3.156, 1.274, 23.67], [5.358, 10.19, 19.612], [5.205, 4.302, 14.422], [1.43, 10.048, 17.88], [6.722, 6.428, 18.07], [6.969, 1.279, 22.147], [3.81, 9.507, 18.616], [8.08, 6.529, 21.861], [5.595, 8.273, 23.61], [8.033, 4.811, 18.164], [6.966, 4.779, 22.142], [5.408, 3.097, 19.487], [4.302, 3.026, 23.246], [7.399, 8.82, 16.274], [5.556, 3.033, 21.663], [4.296, 0.963, 16.736], [0.345, 8.278, 23.623], [5.556, 10.022, 21.657], [1.717, 4.776, 22.141], [1.718, 1.275, 22.143], [4.375, 2.772, 15.795], [1.476, 4.831, 19.958], [6.494, 3.729, 13.358], [10.139, 8.425, 15.811], [6.096, 10.715, 16.063], [0.472, 4.374, 11.66], [10.102, 6.281, 16.225], [7.926, 1.142, 16.273], [9.426, 2.848, 17.86], [9.193, 6.705, 17.937], [9.415, 2.945, 15.733], [7.323, 2.003, 12.178], [6.1, 0.498, 12.995], [6.72, 4.773, 20.004], [4.184, 4.731, 19.865], [-0.035, 0.888, 15.74], [0.558, 4.39, 16.218], [7.876, 8.296, 18.332], [5.549, 7.04, 15.419], [5.628, 3.574, 11.586], [9.338, 10.058, 15.733], [10.315, 3.257, 13.977], [1.722, 5.006, 13.966]]}, "run_times": ["melt and quench of 2 cells with the learned potential PET-MAD, 64 runs (167 atoms): 2,486 to 5,265 s each on 4 vCPUs (AMD EPYC, Intel Xeon).", "r²SCAN relaxation, 127 runs (167 atoms): 100 to 968 s each on 16 vCPUs (AMD EPYC, Intel Xeon).", "HSE06 single point, 4 runs (167 atoms): 435 to 449 s each on 16 vCPUs (AMD EPYC)."]}